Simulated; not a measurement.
{"formula": "PdPt2F9", "space_group": "C2", "property": "surface energy and band edges", "of": {"face": "(1 0 1)", "termination": "PtF2, with F at 0.19 Å beneath it as cut"}, "method": {"name": "r²SCAN on a slab, with HSE06 for the band edges that are marked so", "program": "dft", "known_error": "Magnets with a gap are untested, and on ten faces of other crystals ionisation energies were on average 0.8 eV too low in r²SCAN and 0.4 eV off in HSE06, and up to 1.7 and 1.1 too low."}, "notes": ["The slab was started in the crystal's magnetic order, and no other was tried at the face.", "The band edges given are the crystal's own.", "The surface stress is rough: in our test on one face of a metal, it went from 0.8 to 1.9 N/m with the mesh and the thickness.", "The moments are sizes, for each element's outermost atoms, however deep those lie. Each is within a sphere whose radius is about 0.4 of its atom's shortest bond, so a change in that bond at the face changes the value by that alone.", "The cut breaks 6.8 Pt–F (2.01 to 2.03 Å) and 3.4 Pd–F (2.13 Å) bonds per nm², for the two new faces together.", "The slab's atoms weren't shaken in DFT, so any distortion that orders the orbitals at the face may have been missed. In our tests with a U on six faces whose ions have a choice of orbitals, shaking lowered two surface energies, by 12 and 23%.", "The slab is bare and stoichiometric. A learned potential (PET-OMat) chose its cut and starting positions, from which r²SCAN relaxed it, with its middle held. A reconstruction may have been missed.", "The values leave out spin–orbit coupling.", "The remaining notes are on the crystal's structure and ground state.", "r²SCAN can choose the wrong magnetic order, or give one to a crystal that really has none."], "caution": "Some of these results are doubtful; see the notes after them.", "values": {"surface_energy_J_per_m2": 0.22, "ionisation_energy_eV": 7.48, "electron_affinity_eV": 7.16, "ionisation_energy_hse06_eV": 8.61, "electron_affinity_hse06_eV": 7.53, "work_function_eV": 7.37, "gap_at_face_eV": 0.0, "tensile_surface_stress_averaged_over_directions_N_per_m": 0.1, "outer_atoms_move_out_from_slab_middle_A": {"F": {"least": -1.46, "greatest": 0.18}, "Pt": -0.75}, "moment_within_spheres_of_topmost_atoms_μB": {"Pd": 0.09}, "their_moment_within_spheres_in_the_crystal_μB": {"Pd": 0.85}}, "structure": {"cell": {"a": 8.876, "b": 4.937, "c": 7.529, "beta": 92.91}, "sites": [["Pd", "2a", 0, 0, 0], ["Pt", "4c", 0.1709, 0.465, 0.6525], ["F", "2b", 0, 0.2999, 0.5], ["F", "4c", 0.0334, 0.6393, 0.8066], ["F", "4c", 0.1651, 0.1158, 0.2007], ["F", "4c", 0.1688, 0.7977, 0.4986], ["F", "4c", 0.1701, 0.1524, 0.8052]], "relaxed_in": "r²SCAN", "starting_structure": "a calculated one, made by putting other elements into a structure from the Materials Project or the Crystallography Open Database and relaxing it with the learned potential PET-OMat", "slab": {"atoms": 144, "thickness_A": 16.8, "surface_cell": {"a": 4.94, "b": 23.85, "gamma": 90.0}}}, "ground_state": {"method": "r²SCAN", "program": "dft", "energy_above_hull_meV_per_atom": 79, "magnetic_order": "antiferromagnetic", "kind_of_order_is_decided_in_this_method": false}, "notes_on_the_results": {"notes": ["Relaxing moves F atoms by up to 3.1 Å, so the values are of a face that has rearranged, and may no longer end as it was cut.", "The slab has next to no gap. That may be because its faces have states of their own, but also because its d or f electrons have filled other orbitals than in the crystal, so all its values are doubtful.", "HSE06 was run on a mesh that is coarse for a slab with no gap, so its band edges are less sure.", "HSE06 changes the step in potential across the face by 0.7 eV, far more than usual, so its band edges are less sure.", "The remaining notes are on the crystal's structure and ground state.", "The crystal's relaxation began in space group P321 with 12 atoms in the primitive cell, and didn't keep that symmetry.", "The magnetic order is undecided, since the states that were compared may fill their orbitals differently.", "Against the structure on which the magnetic orders were first compared, the lowest one's relaxation strains the crystal by up to 4.7% and shifts atoms by up to 0.24 Å.", "Without a U, the gap in r²SCAN of a compound with moments on an open d shell can be several times too narrow."]}, "run_times": {"this_property": ["The learned potential PET-OMat, first guess at the structure, which DFT may not use (24 atoms): 10 s on 4 vCPUs (AMD EPYC).", "The learned potential PET-OMat, screening and relaxations of candidate slabs, 4 runs: from 2.1 min (at most 96 atoms, 1 face) to 9.8 min (at most 96 atoms, 11 faces) on 16 vCPUs (AMD EPYC), summing to 23 min.", "r²SCAN relaxation in a fixed cell, 6 runs (spin-polarised, cell with vacuum): from 5.7 min (72 atoms, 9 k-points, 6 steps) to 14 min (96 atoms, 16 k-points, 5 steps) on 16 vCPUs (Intel Xeon), summing to 61 min.", "r²SCAN relaxation in a fixed cell, 3 runs (spin-polarised, cell with vacuum): from 13 min (144 atoms, 16 k-points, 8 steps) to 18 min (120 atoms, 20 k-points, 8 steps) on 32 vCPUs (Intel Xeon), summing to 46 min.", "r²SCAN single point, 12 runs (spin-polarised): from 36 s (24 atoms, 108 k-points) to 27 min (96 atoms, 30 k-points, cell with vacuum) on 16 vCPUs (Intel Xeon), summing to 1.7 h.", "r²SCAN single point, 4 runs (spin-polarised, cell with vacuum): from 7.3 min (120 atoms, 42 k-points) to 35 min (144 atoms, 30 k-points) on 32 vCPUs (Intel Xeon), summing to 78 min.", "r²SCAN single point with band energies (144 atoms, 30 k-points, bands at 14 k-points, spin-polarised, cell with vacuum): 24 min on 32 vCPUs (Intel Xeon).", "r²SCAN single point with band energies, 3 runs (spin-polarised): from 14 s (24 atoms, 36 k-points, bands at 1 k-point) to 49 min (144 atoms, 33 k-points, bands at 13 k-points, cell with vacuum) on 16 vCPUs (Intel Xeon), summing to 49 min.", "HSE06 single point with band energies (24 atoms, 36 k-points, bands at 3 k-points, spin-polarised): 2.6 min on 16 vCPUs (Intel Xeon).", "HSE06 single point (96 atoms, 4 k-points, spin-polarised, cell with vacuum): 36 min on 16 vCPUs (Intel Xeon).", "HSE06 single point (96 atoms, 5 k-points, spin-polarised, cell with vacuum): 21 min on 32 vCPUs (Intel Xeon).", "Together these used 164 vCPU-hours.", "These runs were for 4 cuts of its faces together."]}}